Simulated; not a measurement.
{"formula": "Rb2SmTmO4", "space_group": "P2/m", "property": "effective masses", "method": {"name": "r²SCAN without spin–orbit coupling or phonons, as the bare bands' conductivity masses, averaged over each edge's carriers at 300 K", "program": "Our DFT code and BoltzTraP2 26.3.1", "known_error": "We have no test with 4f electrons in the core, and in our tests against HSE06 with spin–orbit coupling, r²SCAN's mean masses were 8% off for the electrons of 12 semiconductors and 13% off for the holes of nine, which were mostly too light."}, "notes": ["A carrier's mass is the harmonic mean over directions.", "The distance to the next band is the least at one k-point, among the states within 0.1 eV of the edge.", "Real 4f levels, which are left out, can lie within the gap, and then take the place of a band edge.", "Coordinates of k are in the reciprocal axes of the conventional cell.", "The remaining notes are on the crystal's structure and ground state.", "Sm and Tm are calculated as trivalent, with their 4f electrons held in the core, so those moments and levels are left out. Their PAW files are pslibrary's, regenerated with an added f projector that was set by agreement with VASP.", "Sm's empty 4f level may really lie below the conduction band, and narrow the gap. Tm's empty 4f level may really lie below the conduction band, and narrow the gap.", "The gap in r²SCAN is usually too narrow, unless a real 4f level lies inside it."], "structure": {"cell": {"a": 6.062, "b": 3.497, "c": 6.82, "beta": 107.22}, "sites": [["Rb", "1a", 0, 0, 0], ["Rb", "1e", 0.5, 0.5, 0], ["Sm", "1f", 0, 0.5, 0.5], ["Tm", "1g", 0.5, 0, 0.5], ["O", "2m", 0.2364, 0, 0.6776], ["O", "2n", 0.2844, 0.5, 0.3249]], "relaxed_in": "r²SCAN", "starting_structure": "a calculated one from the Alexandria database"}, "values": {"electron_mass_mₑ": 0.61, "electron_masses_by_direction_mₑ": {"at 5° from [10−1]": 0.49, "at 2° from [101]": 0.69, "along b": 0.7}, "electron_density_of_states_mass_mₑ": 0.62, "effective_density_of_conduction_states_at_300_K_per_cm3": 1.2e+19, "conduction_bottom_at": "zone-boundary point k = (0.5, 0.5, −0.5)", "distance_to_the_next_conduction_band_eV": 0.22, "hole_mass_mₑ": 2.4, "hole_masses_by_direction_mₑ": {"at 14° from a": 1.7, "along b": 2.4, "at 14° from the normal to the ab plane": 3.9}, "hole_density_of_states_mass_mₑ": 5.9, "effective_density_of_valence_states_at_300_K_per_cm3": 3.6e+20, "valence_top_at": "Γ", "distance_to_the_next_valence_band_eV": 0.0}, "ground_state": {"method": "r²SCAN", "program": "our DFT code", "energy_above_hull_meV_per_atom": 11, "magnetic_order_without_4f_moments": "none"}, "run_times": {"this_property": ["Our DFT code, r²SCAN single point with band energies (8 atoms, 72 k-points, bands at 109 k-points): 11 s on 4 vCPUs (Intel Xeon).", "Our DFT code, r²SCAN single point with band energies, 4 runs (8 atoms, 72 k-points): from 7 s (bands at 320 k-points) to 11 s (bands at 289 k-points) on 16 vCPUs (Intel Xeon), summing to 35 s.", "BoltzTraP2, band interpolation and Boltzmann transport (8 atoms, 7 bands, 628 irreducible k-points): 15 s on 4 vCPUs (AMD EPYC).", "Together these used 11 vCPU-minutes."]}}